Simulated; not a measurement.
{"formula": "Ba2SrB2S6", "space_group": "C2/m", "property": "lattice thermal conductivity", "of": {"temperature_K": 300}, "method": {"name": "the phonons' Boltzmann equation with three-phonon, four-phonon and isotope scattering, and wave-like tunnelling between branches, on forces from r²SCAN+rVV10", "program": "The DFT code, phono3py 4.13 and FourPhonon 1.3, with our own scripts for the force constants", "known_error": "In our test of r²SCAN near 300 K on 7 crystals with such strongly damped phonons, it was typically a factor of 1.4 from the measured value, and mostly too low."}, "notes": ["The crystal is taken as perfectly ordered, and any mixing of its elements on one kind of site, as in a solid solution, would usually lower the conductivity, and greatly if their masses differ widely.", "The conductivity is a mean over directions, for the perfect lattice as it is at 0 K, whether or not that survives to this temperature.", "The force constants were fitted to the forces in 128 randomly displaced supercells, with Born charges found by perturbation theory with r²SCAN.", "The strongest bonds set the cubic forces' share, which says little of a loosely held atom.", "The carriers' medians are weighted by the heat that each mode carries, and that of the free path needn't be the product of the other two. These medians follow whichever modes still carry the heat, so more scattering can raise them.", "Branches are counted from the lowest at each wavevector.", "The phonons' mesh has 810 wavevectors, and a listed mode's share of the heat is that of all its equivalent wavevectors together. The modes nearest Γ also stand for the longer waves that the mesh misses, so their shares, and those of the lowest frequencies, depend on the mesh.", "Tunnelling between branches is in the conductivity, and is left out of the shares of the heat and of the medians.", "An element's sites are numbered in the order in which the structure lists them.", "Wavevectors q are in the reciprocal axes of the conventional cell.", "The remaining notes are on the crystal's structure and ground state.", "The gap in r²SCAN+rVV10 is typically 20 to 30% too narrow, by our tests."], "caution": "Some of these results are doubtful; see the notes after them.", "values": {"conductivity_W_per_m_K": 1.1, "conductivity_by_axis_W_per_m_K": {"a": 1.4, "b": 0.86, "c": 1.0}, "principal_conductivities_W_per_m_K": [0.86, 0.99, 1.4], "isotopically_pure_conductivity_W_per_m_K": 1.1, "conductivity_in_100_nm_grains_W_per_m_K": 0.85, "conductivity_by_axis_within_one_100_nm_grain_W_per_m_K": {"a": 1.1, "b": 0.77, "c": 0.8}, "frequency_below_which_heat_is_carried_in_100_nm_grains_cm-1": {"50%": 40, "90%": 150}, "percent_of_heat_by_the_lowest_three_branches_in_100_nm_grains": 65, "lattice_thermal_diffusivity_mm2_per_s": 0.78, "isochoric_heat_capacity_MJ_per_m3_K": 1.41, "heat_carriers": {"median_free_path_nm": 19, "median_speed_km_per_s": 2.3, "median_lifetime_ps": 7.0, "percent_of_heat_capacity_that_carries_half_the_heat": 0.49}, "frequency_below_which_heat_is_carried_cm-1": {"50%": 34, "90%": 123}, "percent_of_heat_by_frequency_cm-1": {"0 to 20": 27, "20 to 40": 37, "40 to 60": 13, "60 to 80": 6, "80 to 100": 5, "100 to 120": 2, "120 to 140": 2, "140 to 160": 2, "160 to 180": 2, "over 180": 5}, "percent_of_heat_by_branch": {"1": 23, "2": 32, "3": 18, "4": 3, "5": 2, "6": 2, "7 to 33": 19}, "modes_that_carry_the_most_heat": [{"branch": 2, "at": "q = (0, 0, 1/9)", "equivalent_wavevectors": 2, "frequency_cm-1": 12, "speed_km_per_s": 3.2, "lifetime_ps": 140, "percent_of_heat": 9.5}, {"branch": 2, "at": "q = (1/5, 0, −1/9)", "equivalent_wavevectors": 2, "frequency_cm-1": 17, "speed_km_per_s": 2.8, "lifetime_ps": 55, "percent_of_heat": 3.5}, {"branch": 3, "at": "q = (1/5, 0, −1/9)", "equivalent_wavevectors": 2, "frequency_cm-1": 29, "speed_km_per_s": 5.0, "lifetime_ps": 15, "percent_of_heat": 2.8}, {"branch": 3, "at": "q = (1/5, 0, 0)", "equivalent_wavevectors": 2, "frequency_cm-1": 35, "speed_km_per_s": 5.2, "lifetime_ps": 12, "percent_of_heat": 2.5}, {"branch": 3, "at": "q = (0, 0, 1/9)", "equivalent_wavevectors": 2, "frequency_cm-1": 20, "speed_km_per_s": 3.8, "lifetime_ps": 26, "percent_of_heat": 2.5}, {"branch": 1, "at": "q = (1/5, 1/9, −1/9)", "equivalent_wavevectors": 4, "frequency_cm-1": 18, "speed_km_per_s": 2.7, "lifetime_ps": 24, "percent_of_heat": 2.2}, {"branch": 2, "at": "q = (0, 0, 2/9)", "equivalent_wavevectors": 2, "frequency_cm-1": 24, "speed_km_per_s": 2.9, "lifetime_ps": 43, "percent_of_heat": 1.9}, {"branch": 3, "at": "q = (0, 1/9, 1/9)", "equivalent_wavevectors": 4, "frequency_cm-1": 32, "speed_km_per_s": 4.3, "lifetime_ps": 7.4, "percent_of_heat": 1.7}], "heat_capacity_weighted_anharmonic_linewidth_percent_of_frequency": 4.7, "cubic_forces_at_classical_thermal_displacements_percent_of_harmonic": 18, "four_phonon_percent_of_heat_carrying_phonons_scattering": 15, "tunnelling_percent_of_conductivity": 16}, "structure": {"cell": {"a": 11.586, "b": 6.607, "c": 8.143, "beta": 118.77}, "sites": [["Ba", "4i", 0.2062, 0, 0.703], ["Sr", "2a", 0, 0, 0], ["B", "4i", 0.4599, 0, 0.2601], ["S", "4i", 0.2818, 0, 0.1521], ["S", "8j", 0.0513, 0.2636, 0.3135]], "relaxed_in": "r²SCAN+rVV10", "starting_structure": "a calculated one from the Alexandria database"}, "ground_state": {"method": "r²SCAN+rVV10", "program": "dft", "energy_above_hull_meV_per_atom": 43, "magnetic_order": "none"}, "notes_on_the_results": {"notes": ["The direction of the lowest principal value lies along b.", "The conductivity would be 17% higher without four-phonon scattering, and unchanged in the relaxation-time approximation.", "Our own correction for the longest sound waves, which phono3py's mesh samples poorly, gives 13% of the conductivity.", "The grains' walls are taken to scatter every phonon. The conductivity in grains includes 0.17 W/(m K) of tunnelling, which was calculated again with the walls' scattering added to the modes' widths. The values by axis within one grain include tunnelling.", "Tunnelling isn't calculated again for the mean values without four-phonon scattering and with one isotope of each element, but is held at 0.17 W/(m K).", "By the fitted force constants, the lowest optical mode at Γ is 56 cm⁻¹, moving the atoms mostly along b, with 89% of its kinetic energy on Ba and 11% on S (11% on S2); and the lowest mode of the waves that double the cell, at q = (1/2, 1/2, 0), is 27 cm⁻¹, moving the atoms mostly along c, with 47% of its kinetic energy on Ba, 31% on S (25% on S2) and 22% on Sr. Under 40 cm⁻¹ the fit can be off by tens of cm⁻¹, and can hide a weak instability. A mode can be low because its atoms are heavy, so these shares needn't show which atom is held most loosely.", "At 300 K its phonons are strongly damped. Heat then also shifts their frequencies, which is left out, and can change the value by a third or more.", "A separate calculation of its harmonic spectrum, by frozen waves, found no imaginary mode at its own wavevectors."]}, "run_times": {"this_property": ["Drawing of randomly displaced supercells: 2 s on 4 vCPUs (AMD EPYC).", "r²SCAN+rVV10 single point, 120 runs: from 6 s (44 atoms, 6 k-points) to 18 s (55 atoms, 12 k-points) on 16 vCPUs (AMD EPYC), summing to 20 min.", "r²SCAN+rVV10 single point, 12 runs (33 atoms, 6 k-points): 11 to 17 s each on 4 vCPUs (AMD EPYC), summing to 3.0 min.", "r²SCAN DFPT permittivity and Born charges with their ground state (11 atoms, 60 k-points, further k-points of its own for the field's response): 13 s on 16 vCPUs (AMD EPYC).", "phono3py and FourPhonon, phonon Boltzmann transport with three-phonon scattering and randomly sampled four-phonon processes, after a fit of force constants to given forces (11 atoms, 810 three-phonon q-points): 5.1 min on 16 vCPUs (AMD EPYC).", "Together these used 7.0 vCPU-hours."]}}